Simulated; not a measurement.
{"formula": "TiO2", "space_group": "Pbcn", "property": "point defect", "of": {"defect": "C on O's site"}, "method": {"name": "DD-RSH-CAM supercell at one k-point, with the atoms held where r²SCAN left them after a search in PBEsol, and corrected for its size", "program": "VASP 6.6.1, with our DFT code for the band gap and the permittivities, and pydefect 0.10.1 for the correction", "known_error": "Four deep acceptors' levels were 0.4 to 1.2 eV deeper than measured."}, "notes": ["Charges from +4 to −2 were calculated, in a supercell of 96 atoms whose images lie 10.6 Å apart. There, at one mean-value k-point, away from Γ, VASP relaxed 22 defect structures with PBEsol, and then, with r²SCAN, the best at each charge that the defect held. A relaxation stops, often at its first step in the second functional, once it is predicted to gain under 4 meV more in the first or 8 meV in the second, and that gain is counted. One that runs out of steps may have up to 50 meV left. The size correction (after Kumagai and Oba) uses a static permittivity of 31 to 88 by axis.", "The remaining notes are on the crystal's structure and ground state.", "A real form can lie above another if it is made at high pressure or temperature. DFT can also misrank two forms, as r²SCAN puts rutile above anatase, and hcp Co above bcc.", "In a wide-gap oxide of Ti, V, Nb, Ta, Mo or W, the gap in r²SCAN is typically 0 to 15% below the measured edge of absorption, by our tests."], "caution": "Some of these results are doubtful; see the notes after them.", "values": {"host_band_gap_eV": 4.88, "stable_charges": [4, 3, 2, -2], "further_charges_may_be_stable": true, "transition_levels": [{"charges": "+4/+3", "above_valence_band_eV": 3.29, "below_conduction_band_eV": 1.59}, {"charges": "+3/+2", "above_valence_band_eV": 3.42, "below_conduction_band_eV": 1.46}, {"charges": "+2/-2", "above_valence_band_eV": 3.49, "below_conduction_band_eV": 1.39}]}, "structure": {"cell": {"a": 4.545, "b": 5.513, "c": 4.894}, "sites": [["Ti", "4c", 0, 0.1757, 0.25], ["O", "8d", 0.2289, 0.1182, 0.5808]], "relaxed_in": "r²SCAN", "starting_structure": "a measured one from the Crystallography Open Database"}, "ground_state": {"method": "r²SCAN", "program": "our DFT code", "energy_above_hull_meV_per_atom": 8, "magnetic_order": "none"}, "notes_on_the_results": {"notes": ["VASP then ran DD-RSH-CAM on seven of the defect's structures and on the perfect cell, with the atoms held. Those are the states that were stable in r²SCAN or might become so, and the hybrid hasn't tested any other charge. The valence-band top is the perfect cell's highest level, moved by r²SCAN's step from its k-point to the true top, and the gap of 4.9 eV is DD-RSH-CAM's by our DFT code. DD-RSH-CAM's share of exact exchange falls from 100% at short range to 15% at long range, which is the inverse of the crystal's electronic permittivity, and is half way between at 0.3 Å. Where a band edge is made of d levels whose shell isn't full, DD-RSH-CAM's gap can be far too wide: by 1 to 3 eV in the monoxides from MnO to NiO (Liu et al., 2020, J. Phys.: Condens. Matter 32, 015502). In our tests it is 0.7 eV too wide in TiO₂, whose shell is empty, and in LiCoO₂, whose cobalt has no moment, it is 6.5 eV where HSE06 gives 4.2.", "As the Fermi level rises through the gap, the defect's charge goes from +4 to +3, then +2, then −2. (+4/+3) lies 3.29 eV above the valence-band top and 1.59 eV below the conduction-band bottom. (+3/+2) lies 3.42 eV above the valence-band top and 1.46 eV below the conduction-band bottom. (+2/−2) lies 3.49 eV above the valence-band top and 1.39 eV below the conduction-band bottom. It takes more than one electron at once (negative U), and there the charge +1 lies 0.33 eV higher, 0 lies 0.02 eV higher and −1 lies 0.22 eV higher.", "Counting from the valence-band top, the study from r²SCAN's energies, in HSE06's gap of 4.2 eV, has (+4/−2) at 2.86 eV. That puts (+4/−2) 1.33 eV below HSE06's conduction-band bottom.", "At a charge of −2, it has 3 Ti at 1.92 Å, where O had 3 Ti at 1.87 to 2.10 Å. At a charge of +2, it has 2 O at 1.37 to 1.42 Å and 2 Ti at 2.06 to 2.16 Å, where O had 3 Ti at 1.87 to 2.10 Å (of which 1 Ti is now 3.84 Å away), and lies 1.7 Å off the site, and one Ti atom has moved 0.9 Å away from the defect's site. At a charge of +3, with one unpaired electron and 69% of the atoms' spin on one C and two Ti, it has 2 O at 1.32 to 1.36 Å and 1 Ti at 2.11 Å, where O had 3 Ti at 1.87 to 2.10 Å (of which 2 Ti are now 2.37 to 3.94 Å away), and lies 1.8 Å off the site, and one Ti atom has moved 1.0 Å away from the defect's site. At a charge of +4, it has 2 O at 1.32 Å, where O had 3 Ti at 1.87 to 2.10 Å (of which 3 Ti are now 2.44 to 3.03 Å away), and lies 1.4 Å off the site, and one O atom has moved 0.8 Å towards the defect's site.", "At a charge of +4, DD-RSH-CAM leaves a force of 0.9 eV/Å, net of any in the perfect cell, on an atom, so that state might gain up to some tenths of an eV by relaxing.", "No charge more positive than +4 was calculated, though it may reach one, so a level may be missing. Only the nearest neighbours are listed, so longer bonds may be left out.", "The charge +3 is stable by only 0.06 eV, which is within this method's error, so it may not be stable at all.", "The remaining notes are on the crystal's structure and ground state.", "The crystal lies 8 meV per atom above another structure of this formula, a measured one (COD 7206075) in space group I4_1/amd."]}, "run_times": {"this_property": ["Our DFT code, r²SCAN DFPT permittivity and Born charges with their ground state (12 atoms, 72 k-points, further k-points of its own for the field's response): 8 s on 16 vCPUs (AMD EPYC).", "Our DFT code, RPA@r²SCAN dielectric matrix at one q-point with its ground state (12 atoms, 4 k-points, 1,101 empty bands, 150 eV screening cutoff): 17 s on 16 vCPUs (AMD EPYC).", "Our DFT code, DD-RSH-CAM single point (12 atoms, 54 k-points): 21 s on 16 vCPUs (AMD EPYC).", "Our DFT code, DD-RSH-CAM's screened stand-in single point with band energies (12 atoms, 54 k-points, bands at 4 k-points): 43 s on 16 vCPUs (AMD EPYC).", "Our DFT code, r²SCAN single point (12 atoms, 72 k-points): 7 s on 4 vCPUs (AMD EPYC).", "Our DFT code, HSE06 single point with band energies (12 atoms, 54 k-points, bands at 4 k-points): 35 s on 16 vCPUs (AMD EPYC).", "Our DFT code, r²SCAN single point with band energies (12 atoms, 192 k-points, bands at 4 k-points): 8 s on 4 vCPUs (AMD EPYC).", "Our DFT code, r²SCAN DFPT Γ-point phonons, permittivity and Born charges with their ground state (12 atoms, 72 k-points, further k-points of its own for the field's response): 19 s on 16 vCPUs (AMD EPYC).", "pydefect, finite-size charge corrections, 30 runs: 2 to 3 s each on 4 vCPUs (AMD EPYC), summing to 67 s.", "Its runs, timed or not, include those on the perfect crystal, and the semilocal search for the defect's structures."]}}